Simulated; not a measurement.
{"formula": "Ba4Zr3TiO12", "space_group": "I4mm", "property": "elastic stiffness", "method": {"name": "r²SCAN, from the stresses under small strains with the atoms relaxed, at 0 K", "program": "dft", "known_error": "In our tests of r²SCAN on semiconductors and insulators without moments, the bulk modulus was typically 6% from the measured one (167 crystals), and the shear modulus 4%, mostly too high (57)."}, "notes": ["The remaining notes are on the crystal's structure and ground state.", "In a wide-gap oxide of Ti, V, Nb, Ta, Mo or W, the gap in r²SCAN is typically 0 to 15% below the measured edge of absorption, by our tests."], "caution": "Some of these results are doubtful; see the notes after them.", "values": {"bulk_modulus_GPa": null, "shear_modulus_GPa": null, "young_modulus_GPa": null, "poisson_ratio": null, "elastically_stable": null, "elastic_constants_GPa": null, "density_g_per_cm3": 6.15}, "structure": {"cell": {"a": 8.302, "c": 8.323}, "sites": [["Ba", "8c", 0.2495, 0.2495, 0], ["Zr", "2a", 0, 0, 0.2465], ["Zr", "4b", 0, 0.5, 0.2521], ["Ti", "2a", 0, 0, 0.7446], ["O", "2a", 0, 0, -0.0012], ["O", "2a", 0, 0, 0.5141], ["O", "4b", 0, 0.5, 0.0032], ["O", "8d", 0.2421, 0, 0.7533], ["O", "8d", 0.25, 0, 0.2558]], "relaxed_in": "r²SCAN", "starting_structure": "an ordered model of a disordered alloy, made by putting other elements into a structure from the Materials Project or the Crystallography Open Database and relaxing it with the learned potential PET-OMat"}, "ground_state": {"method": "r²SCAN", "program": "dft", "energy_above_hull_meV_per_atom": 10, "magnetic_order": "none"}, "notes_on_the_results": {"notes": ["Two cells with opposite strains lie on average 0.07 meV per atom lower than they would if their stress were linear in the strain, so the stresses give no reliable elastic constants. That happens where the structure is a shallow saddle at 0 K, so that a small strain of either sign tips its atoms off their places.", "A linear fit to the stresses all the same gives, in GPa, C₁₁ = 312, C₁₂ = 91.0, C₁₃ = 89.2, C₃₃ = 245, C₄₄ = 94.9, C₆₆ = 98.8 (atoms relaxed under strains of about 1%, x along a and y in the plane of a and b). Hill's mean of those gives a bulk modulus of 155 GPa and a shear modulus of 97.3 GPa. These numbers may be far off, and don't count as results."]}, "run_times": {"this_property": ["r²SCAN relaxation in a fixed cell for the elastic constants, 5 runs (20 atoms, 4×4×4 k-mesh): from 10 s (1 step) to 35 s (8 steps) on 16 vCPUs (AMD EPYC), summing to 2.1 min."]}}